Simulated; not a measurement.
{"formula": "Ca3LaSe4", "space_group": "I4/mmm", "property": "Bader charges", "method": {"name": "r²SCAN+rVV10, with Bader's analysis of the density", "program": "our DFT code", "known_error": "In our tests on over 100 crystals, our DFT code's and VASP's mean charges of an element differed by 0.01 e in the median, and by about 0.3 e at most, in perchlorates, where our DFT code's match a calculation with all the electrons."}, "notes": ["A Bader charge is not an oxidation state: in a salt it's usually smaller, and in an alloy it also counts how the atoms share the space.", "Our own script averages the atoms' charges, and gives any maximum of the density on a bond between two like atoms of a non-metal or metalloid to those atoms.", "Electrons between the atoms, as in an electride, count as an atom's unless the density has a maximum there."], "values": {"mean_charges_e": {"Ca": 1.46, "La": 1.67, "Se": -1.51}, "mean_basin_volumes_Å3": {"Ca": 14.1, "La": 22.5, "Se": 36.6}}, "structure": {"cell": {"a": 5.956, "c": 11.907}, "sites": [["Ca", "2a", 0, 0, 0], ["Ca", "4d", 0, 0.5, 0.25], ["La", "2b", 0, 0, 0.5], ["Se", "4c", 0, 0.5, 0], ["Se", "4e", 0, 0, 0.2458]], "relaxed_in": "r²SCAN+rVV10", "starting_structure": "a calculated one from the Alexandria database"}, "ground_state": {"method": "r²SCAN+rVV10", "program": "our DFT code", "energy_above_hull_meV_per_atom": 46, "magnetic_order": "none"}, "run_times": {"this_property": ["Our DFT code, r²SCAN+rVV10 single point with Bader charges (8 atoms, 432 k-points): 31 s on 4 vCPUs (Intel Xeon)."]}}